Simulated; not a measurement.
{"formula": "Ba2Ca2BiSbS", "space_group": "I4mm", "property": "large polarons", "method": {"name": "r²SCAN+rVV10, by Fröhlich's model and Feynman's solution of it, from the band masses, the Born charges and the vibrations at Γ, with the response to a field in r²SCAN", "program": "dft", "known_error": "In our tests on six simple semiconductors and halides, the electrons' coupling lay within 20% of the value that follows from measurements in five (listed by Devreese, arXiv:cond-mat/0004497) and was half of it in CuCl (whose measured phonon we took from memory), and holes, edges of d or f bands and compounds of Pb, Bi or Po weren't tested."}, "notes": ["Spin–orbit coupling is left out. Where an edge is made of the levels of Bi or Sb, other than s levels, it can change that carrier's mass severalfold, and the other values change with the mass.", "Masses are in electron masses, at the polar phonons' energy from each band edge, and α is the Fröhlich coupling. The model leaves out short-range forces, which can trap a carrier whatever its α.", "Here k is in the reciprocal vectors of the cell that is given.", "The remaining notes are on the crystal's structure and ground state.", "The ground state's two gaps alone don't show whether spin–orbit coupling has inverted the bands.", "Without spin–orbit coupling, the gap in r²SCAN+rVV10 of a compound of Pb, Bi or Po can be far wider than the real one, as it is in PbTe and Bi₂Te₃.", "With spin–orbit coupling a gap in r²SCAN+rVV10 is usually too narrow, unless the bands are inverted, so it needn't be nearer the real one than the gap without."], "caution": "Some of these results are doubtful; see the notes after them.", "values": {"electron_frohlich_coupling": 1.05, "electron_polaron_binding_meV": 18, "electron_polaron_mass_m_e": 0.29, "hole_frohlich_coupling": null, "hole_polaron_binding_meV": null, "hole_polaron_mass_m_e": null, "mean_longitudinal_polar_phonon_meV": 17}, "structure": {"cell": {"a": 5.241, "c": 18.062}, "sites": [["Ba", "2a", 0, 0, 0], ["Ba", "2a", 0, 0, 0.3472], ["Ca", "4b", 0, 0.5, 0.1715], ["Bi", "2a", 0, 0, 0.8003], ["Sb", "2a", 0, 0, 0.5471], ["S", "2a", 0, 0, 0.1733]], "relaxed_in": "r²SCAN+rVV10", "starting_structure": "a calculated one from the Open Quantum Materials Database"}, "ground_state": {"method": "r²SCAN+rVV10", "program": "dft", "energy_above_hull_meV_per_atom": 0, "magnetic_order": "none"}, "notes_on_the_results": {"notes": ["ε∞ is 8.87 and ε₀ is 24.2, and 1/ε∞ − 1/ε₀, as a mean over directions, is 0.0707. The longitudinal polar modes that screen most lie between 8 and 26 meV. One mean stands for them only roughly.", "Electrons, at the zone-boundary point k = (0, 0, 1): the conductivity mass is 0.23, and α uses ⟨√m⟩² = 0.27. Summed over the polar modes, α is 1.05, and with a mean phonon of 17 meV the length √(ħ/2mω) is 29.0 Å. The polaron is bound by 18.2 meV, and its mass is 0.29. With the band's anisotropy, the coupling is taken to add to the polaron's mass as α = 1.27 would in a round band. By direction and band, the masses run from about 0.16 to 1.1 or more, so one mass stands for them only roughly.", "Holes, at the zone-boundary point k = (0, 0, 1): the conductivity mass is 0.32, and α uses ⟨√m⟩² = 0.38, over 2 bands. Summed over the polar modes, α is 1.25, and with a mean phonon of 17 meV the length √(ħ/2mω) is 24.2 Å. The polaron is bound by 21.7 meV, and its mass is 0.44. With the band's anisotropy, the coupling is taken to add to the polaron's mass as α = 1.70 would in a round band. By direction and band, the masses run from about 0.11 to 4.3 or more, so one mass stands for them only roughly. None of these numbers for the holes counts as a value, since in r²SCAN+rVV10 another valley at a point near k = (0.09, 0.03, 0), or a flat stretch of the band, lies within 0.05 eV of their edge, and the model leaves that out.", "With so narrow a calculated gap, ε∞ and a light band's mass can be far off, and the polarons' values with them.", "Spin–orbit coupling more than halves the gap in r²SCAN+rVV10, so these values, which leave it out, may be far off."]}, "run_times": {"this_property": ["r²SCAN+rVV10 finite-difference Γ-point phonons with their ground state (7 atoms, 147 k-points): 65 s on 16 vCPUs (AMD EPYC).", "r²SCAN DFPT permittivity and Born charges with their ground state (7 atoms, 147 k-points, 588-point k-mesh for the density and further k-points of its own for the field's response): 58 s on 16 vCPUs (AMD EPYC).", "r²SCAN+rVV10 single point with band energies, 3 runs (7 atoms, 100 k-points): from 12 s (bands at 10 k-points) to 22 s (bands at 49 k-points) on 4 vCPUs (AMD EPYC), summing to 48 s.", "Together these used 36 vCPU-minutes."]}}